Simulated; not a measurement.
{"formula": "Hf2ZrPt", "space_group": "P4/mmm", "property": "plasma frequency and Fermi velocity", "method": {"name": "r²SCAN", "program": "The DFT code and BoltzTraP2 26.3.1", "known_error": "In our tests on 28 metals, its plasma frequencies missed the measured ones by 13% in the median and were mostly too high, most of all in the magnets Fe and FeSn, at 1.7 and 2.6 times the measured."}, "notes": ["BoltzTraP2 interpolated the bands from 1507 irreducible k-points. The sums over the Fermi surface are at 300 K, without spin–orbit coupling. The plasma frequency is Drude's, unscreened. All electrons are taken to have one mean free path λ, which isn't calculated. Correlations that make electrons heavier are left out."], "values": {"plasma_frequency_eV": 4.15, "rms_fermi_velocity_1e5_m_per_s": 4.04, "resistivity_times_mean_free_path_1e-16_ohm_m2": 12.4, "lowest_plasma_frequency_eV": 3.57, "highest_plasma_frequency_eV": 4.42, "resistivity_times_mean_free_path_along_best_axis_1e-16_ohm_m2": 11.0, "resistivity_times_mean_free_path_along_worst_axis_1e-16_ohm_m2": 16.4}, "structure": {"cell": {"a": 3.324, "c": 7.306}, "sites": [["Hf", "2g", 0, 0, 0.2778], ["Zr", "1c", 0.5, 0.5, 0], ["Pt", "1d", 0.5, 0.5, 0.5]], "relaxed_in": "r²SCAN", "starting_structure": "a calculated one from the Alexandria database"}, "ground_state": {"method": "r²SCAN", "program": "dft", "energy_above_hull_meV_per_atom": 74, "magnetic_order": "none"}, "notes_on_the_results": {"notes": ["The plasma frequency is 4.42 eV in the ab plane and 3.57 along c, with a root mean square of 4.15. On their own k-mesh, these sums have 0.81 states per eV and atom at the Fermi level.", "The resistivity times λ is 11.0 × 10⁻¹⁶ Ω m² in the ab plane and 16.4 along c, with a harmonic mean of 12.4."]}, "run_times": {"this_property": ["r²SCAN single point with band energies, 6 runs (4 atoms, 576 k-points): from 12 s (bands at 105 k-points) to 20 s (bands at 594 k-points) on 4 vCPUs (AMD EPYC), summing to 97 s.", "r²SCAN single point with band energies (4 atoms, 576 k-points, bands at 1,507 k-points): 10 s on 16 vCPUs (AMD EPYC).", "BoltzTraP2, band interpolation and Boltzmann transport, 4 runs (4 atoms, 5 bands): from 5 s (105 irreducible k-points) to 19 s (1,507 irreducible k-points) on 4 vCPUs (AMD EPYC), summing to 39 s.", "Together these used 12 vCPU-minutes."]}}